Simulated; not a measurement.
{"formula": "SrLaAgTeSe2", "space_group": "Cmcm", "property": "band gap", "method": {"name": "HSE06, without phonons or spin–orbit coupling, but for the values that name the coupling", "program": "dft", "known_error": "In our tests on 80 compounds of Cu or Ag, HSE06 missed the measured gap by 0.35 eV on average, and was usually too narrow."}, "notes": ["The change that spin–orbit coupling makes to the gap is from HSE06 made self-consistent with it.", "Coordinates of k are in the reciprocal axes of the conventional cell."], "structure": {"cell": {"a": 4.311, "b": 14.296, "c": 11.625}, "sites": [["Ag", "4c", 0, 0.4795, 0.25], ["Sr", "4c", 0, 0.7777, 0.25], ["La", "4a", 0, 0, 0], ["Te", "4c", 0, 0.1026, 0.25], ["Se", "8f", 0, 0.3639, 0.0729]], "relaxed_in": "r²SCAN+rVV10", "starting_structure": "a calculated one from the Open Quantum Materials Database"}, "values": {"band_gap_eV": 1.97, "gap_type": "indirect", "valence_top_at": "Γ", "conduction_bottom_at": "zone-boundary point k = (0, 1, 0)", "least_direct_gap_eV": 2.01, "least_direct_gap_at": "zone-boundary point k = (0, 1, 0)", "band_gap_with_spin_orbit_eV": 1.83, "least_direct_gap_with_spin_orbit_eV": 1.88}, "ground_state": {"method": "r²SCAN+rVV10", "program": "dft", "energy_above_hull_meV_per_atom": 76, "band_gap_eV": 1.64, "band_gap_with_spin_orbit_eV": 1.53, "magnetic_order": "none"}, "run_times": {"this_property": ["HSE06 single point with band energies, 2 runs (12 atoms): 19 s (12 k-points, bands at 1 k-point) and 30 s (24 k-points, bands at 2 k-points) on 16 vCPUs (AMD EPYC).", "HSE06+SOC single point with band energies (12 atoms, 12 k-points, bands at 1 k-point): 73 s on 32 vCPUs (AMD EPYC).", "Together these used 52 vCPU-minutes."]}}